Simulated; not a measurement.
{"formula": "Ba5Bi2O10", "space_group": "Cc", "property": "point defect", "of": {"defect": "Gd on Bi's site", "site": ["Bi", "4a", 0.0241, 0.3473, 0.7042]}, "method": {"name": "HSE06 supercell at one k-point, with the atoms held where r²SCAN left them after a search in PBEsol, and corrected for its size, with the 4f electrons of Gd held in the core, as many as Gd³⁺ has", "program": "VASP 6.6.1, with our DFT code for the band gap and the permittivities, and pydefect 0.10.1 for the correction", "known_error": "This sort of defect wasn't checked systematically, but donors' levels deeper than 0.1 eV were 0.3 eV from measured ones on average, and anion vacancies' 0.5 eV; any level at which the 4f shell of Gd gains or loses an electron is missing, and so is any charge that needs one; it binds localised holes less deeply than our study in r²SCAN, by up to 2 eV in the widest gaps."}, "notes": ["The remaining notes are on the crystal's structure and ground state.", "The gap in r²SCAN is typically 20 to 30% too narrow, by our tests."], "caution": "Some of these results are doubtful; see the notes after them.", "values": {"stable_charges": null, "transition_levels": null}, "structure": {"cell": {"a": 6.254, "b": 10.869, "c": 18.474, "beta": 88.55}, "sites": [["Ba", "4a", 0, 0.0088, 0], ["Ba", "4a", 0.0223, 0.0145, 0.7442], ["Ba", "4a", 0.0226, 0.3175, 0.8951], ["Ba", "4a", 0.0475, 0.3409, 0.3507], ["Ba", "4a", 0.505, 0.1685, 0.6235], ["Bi", "4a", 0.0241, 0.3473, 0.7042], ["Bi", "4a", 0.4951, 0.1716, 0.0416], ["O", "4a", 0.0899, 0.4811, 0.2439], ["O", "4a", 0.182, 0.2136, 0.4779], ["O", "4a", 0.2532, 0.3829, 0.6112], ["O", "4a", 0.2119, 0.2353, 0.0032], ["O", "4a", 0.2562, 0.2541, 0.7586], ["O", "4a", 0.2699, 0.1843, 0.2745], ["O", "4a", 0.3157, 0.067, 0.1256], ["O", "4a", 0.4463, 0.4184, 0.3729], ["O", "4a", 0.5182, 0.0174, 0.9781], ["O", "4a", 0.4655, 0.3077, 0.132]], "relaxed_in": "r²SCAN", "starting_structure": "a guess, made by putting other elements into another crystal's structure, and relaxing or resizing it with learned potentials"}, "ground_state": {"method": "r²SCAN", "program": "our DFT code", "energy_above_hull_meV_per_atom": 5, "magnetic_order": "none"}, "notes_on_the_results": {"notes": ["Charges from 0 to −2 were calculated, in a supercell of 102 atoms whose images lie 10.8 Å apart. There, at one mean-value k-point, away from Γ, VASP relaxed 13 defect structures with PBEsol, and then, with r²SCAN, the best at each charge that the defect held. A relaxation stops, often at its first step in the second functional, once it is predicted to gain under 4 meV more in the first or 8 meV in the second, and that gain is counted. One that runs out of steps may have up to 50 meV left. The size correction (after Kumagai and Oba) uses a static permittivity of 18 to 23 by axis. Of two sites it is on the one that is lowest at a charge of −2, by 0.03 eV in PBEsol. Its other charges were started only there, and on another site its levels may differ.", "VASP then ran HSE06 on four of the defect's structures and on the perfect cell, with the atoms held. Those are the states that were stable in r²SCAN or might become so, and the hybrid hasn't tested any other charge. The valence-band top is the perfect cell's highest level, moved by r²SCAN's step from its k-point to the true top, and the gap of 2.8 eV is HSE06's by our DFT code. These values leave out spin–orbit coupling, which widens the ground state's gap by 0.02 eV.", "Its levels in HSE06 aren't settled, since not every run finished soundly.", "Counting from the valence-band top, the study from r²SCAN's energies, in the same gap, has (0/−2) at 1.16 eV. Not all of that study's levels are settled.", "These further numbers aren't settled. By HSE06's own states, at 0, −1 and −2, the metastable (−1/−2) lies 1.13 eV above the valence-band top, and (0/−2) lies 1.22 eV above the valence-band top.", "The remaining notes are on the crystal's structure and ground state.", "The crystal's relaxation moved far from the starting structure."]}, "run_times": {"this_property": ["Our DFT code, r²SCAN single point (34 atoms, 16 k-points): 43 s on 4 vCPUs (Intel Xeon).", "Our DFT code, HSE06 single point with band energies (34 atoms, 16 k-points, bands at 1 k-point): 4.3 min on 32 vCPUs (Intel Xeon).", "Our DFT code, r²SCAN single point with band energies (34 atoms, 30 k-points, bands at 4 k-points): 26 s on 16 vCPUs (Intel Xeon).", "Our DFT code, r²SCAN DFPT Γ-point phonons, permittivity and Born charges with their ground state (34 atoms, 30 k-points, further k-points of its own for the field's response): 3.1 min on 16 vCPUs (AMD EPYC).", "pydefect, finite-size charge corrections, 19 runs: 2 to 6 s each on 4 vCPUs, summing to 59 s.", "Its runs, timed or not, include those on the perfect crystal, and the semilocal search for the defect's structures."]}}